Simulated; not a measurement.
{"formula": "Ag5AuTe6", "space_group": "P-1", "property": "relaxed structure and formation energy", "method": {"name": "r²SCAN+rVV10", "program": "dft"}, "notes": ["A learned potential took the relaxation's first steps, and DFT finished it. No distortion of lower symmetry was looked for, except any that an order of spins or orbitals brings, so the crystal may be unstable against one.", "The values with spin–orbit coupling rest on a further run, with no atom moved. All the others leave it out.", "The hull is built from a list of measured and predicted phases of these elements, in the same method. Most of those were relaxed by a learned potential and then loosely by DFT, which in a few left the potential's cell as it was.", "In our tests the cohesive energies of 22 transition metals missed by 0.4 eV per atom on average, and a compound carries its elements' errors in proportion.", "The states at the Fermi level are averaged over about 0.1 eV.", "A label such as Ag1 counts that element's sites, in the structure's order.", "The formation energy is relative to fcc Ag, fcc Au and trigonal Te.", "Our list of phases has no other structure of this formula, so none was compared."], "values": {"formation_energy_eV_per_atom": -0.034, "energy_above_hull_meV_per_atom": 45, "cohesive_energy_eV_per_atom": 2.92, "band_gap_eV": 0.0, "states_at_fermi_level_per_eV_per_atom": 0.34, "unenhanced_sommerfeld_coefficient_mJ_per_K2_per_mol_of_atoms": 0.79, "density_g_per_cm3": 7.99, "volume_Å3_per_atom": 26.02, "magnetic_order": "none", "formation_energy_with_spin_orbit_eV_per_atom": -0.03, "band_gap_with_spin_orbit_eV": 0.0, "states_at_fermi_level_with_spin_orbit_per_eV_per_atom": 0.34, "dimensions_of_bonding": 3, "is_polar": false, "nearest_neighbours_Å": {"Au–Te": 2.67, "Ag–Te": 2.71}, "neighbours": {"Ag1 and Ag3": "6 Te at 2.71 to 3.43 Å [AgTe₆ octahedron, uneven bonds, angles 80 to 101°]", "Ag2": "6 Te (4 at 2.72 to 2.83 and 2 at 3.47 to 3.50 Å) [AgTe₆ octahedron, uneven bonds, angles 81 to 98°]", "Au": "6 Te (2 at 2.67, 2 at 2.71 and 2 at 3.52 Å) [AuTe₄ square, angles 85 to 95°]", "Te1": "1 Au at 2.71 Å and 5 Ag at 2.72 to 3.47 Å", "Te2": "1 Au at 2.67 Å and 5 Ag (3 at 2.73 to 2.92 and 2 at 3.43 to 3.50 Å)", "Te3": "5 Ag (4 at 2.71 to 2.91 and 1 at 3.30 Å) and 1 Au at 3.52 Å"}, "shortest_distances_of_other_pairs_Å": {"Ag–Ag": 3.99}, "lowest_mixture_of_other_formulas": [{"formula": "Ag2Te", "space_group": "P2_1/c", "share_of_atoms": 0.5, "formation_energy_eV_per_atom": -0.081, "structure_is_from": "the Materials Project"}, {"formula": "AgAuTe4", "space_group": "P2/c", "share_of_atoms": 0.5, "formation_energy_eV_per_atom": -0.076, "structure_is_from": "the Materials Project"}], "energy_above_that_mixture_meV_per_atom": 45}, "structure": {"cell": {"a": 7.56, "b": 6.881, "c": 7.021, "alpha": 70.91, "beta": 64.8, "gamma": 81.5}, "sites": [["Ag", "1a", 0, 0, 0], ["Ag", "2i", 0.3341, 0.4957, 0.8324], ["Ag", "2i", 0.3233, 0.0002, 0.3311], ["Au", "1g", 0, 0.5, 0.5], ["Te", "2i", 0.0651, 0.7419, 0.7005], ["Te", "2i", 0.2623, 0.2479, 0.6221], ["Te", "2i", 0.4013, 0.7566, 1.0328]], "relaxed_in": "r²SCAN+rVV10", "before_relaxation": {"source": "a calculated one from the Alexandria database", "space_group": "P-1", "cell": {"a": 6.981, "b": 7.041, "c": 8.17, "alpha": 67.35, "beta": 66.43, "gamma": 80.15}, "sites": [["Ag", "1a", 0, 0, 0], ["Ag", "2i", 0.3321, 0.4948, 0.8339], ["Ag", "2i", 0.333, 0.0036, 0.3354], ["Au", "1g", 0, 0.5, 0.5], ["Te", "2i", 0.0499, 0.748, 0.6586], ["Te", "2i", 0.2781, 0.2456, 0.668], ["Te", "2i", 0.3807, 0.7533, 0.9927]]}}, "notes_on_the_results": {"notes": ["Through their 6 Te, Ag1 and Ag3 each share edges with 10 Ag and 2 Au, and corners with 4 Ag (Ag–Te–Ag 160 to 169°) and 2 Au. Through its 6 Te, Ag2 shares edges with 9 Ag and 3 Au, and corners with 6 Ag (Ag–Te–Ag 160 to 169°). Through its 6 Te, Au shares edges with 12 Ag, and corners with 6 Ag.", "No lower state came from starting with parallel spins."], "on_the_method": {"known_error": "On compounds with a large volume per atom in our tests, it missed measured formation enthalpies by 0.06 eV per atom and volumes by 1.7% on average. Its competing phases and elements may have used any of our builds. Put on one zero, their energies agreed within 0.13 meV per atom in nine of ten, but about one magnetic run in fifty ended in another state."}}, "run_times": {"relaxation_and_ground_state": ["The learned potential PET-MAD, first guess at the structure, which DFT may not use (12 atoms): 14 s on 4 vCPUs (Intel Xeon).", "r²SCAN+rVV10 single point, 5 runs (12 atoms): from 6 s (36 k-points, spin-polarised) to 38 s (120 k-points, spin-polarised, light settings) on 16 vCPUs, summing to 1.9 min.", "r²SCAN+rVV10 relaxation, 3 runs (12 atoms): from 27 s (140 k-points, 8 steps) to 76 s (150 k-points, 12 steps) on 16 vCPUs, summing to 2.5 min.", "r²SCAN+rVV10 single point with band energies (12 atoms, 150 k-points, bands at 409 k-points): 80 s on 16 vCPUs (Intel Xeon).", "r²SCAN+rVV10 single point with density of states (12 atoms, 60 k-points, 480-point k-mesh for the density of states): 11 s on 16 vCPUs (AMD EPYC).", "r²SCAN+rVV10+SOC single point with density of states (12 atoms, 60 k-points, 480-point k-mesh for the density of states): 2.5 min on 16 vCPUs (Intel Xeon).", "Together these used 2.3 vCPU-hours."]}}